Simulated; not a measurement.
{"formula": "AgZnBi", "space_group": "C2/m", "property": "one free layer's structure and bands, and the energy to peel it off the crystal", "method": {"name": "r²SCAN+rVV10", "program": "dft", "known_error": "In our tests its exfoliation energies lay within the wide scatter of measurements for three crystals and 35% under the one measurement for a fourth, and of gapless layers only graphene has been compared, whose work function it put 0.3 eV too low."}, "notes": ["Energies are for each Å² that the layer has in the crystal.", "The layer's values leave out spin–orbit coupling.", "The layer was relaxed with about 14 Å of vacuum between its images, keeping its symmetry, and wasn't tested for distortions or unstable vibrations. Its cell is converged to about 0.3% by its stress, with any steps made between relaxations in fixed cells.", "The space group and the ground state are the bulk crystal's, as are the sizes of the errors in the later notes, though their warnings about the method hold for the layer too."], "caution": "Some of these results are doubtful; see the notes after them.", "values": {"exfoliation_energy_meV_per_Å2": null, "exfoliation_energy_without_relaxing_the_layer_meV_per_Å2": 42.8, "layer_band_gap_eV": null, "layer_spacing_in_the_crystal_Å": 7.2, "shortest_contact_between_layers_Å": 3.54}, "structure": {"free_layer": {"layer_group_in_its_standard_setting": "p-3m1", "cell": {"a": 4.51, "b": 4.51, "gamma": 120.0}, "columns": ["element", "x", "y", "height_Å"], "atoms": [["Ag", 0.3333, 0.6667, -0.612], ["Ag", 0.6667, 0.3333, 0.612], ["Zn", 0.0, 0.0, -1.475], ["Zn", 0.0, 0.0, 1.475], ["Bi", 0.6667, 0.3333, -2.422], ["Bi", 0.3333, 0.6667, 2.422]], "relaxed_in": "r²SCAN+rVV10"}, "bulk_crystal": {"cell": {"a": 8.066, "b": 4.589, "c": 8.002, "beta": 115.86}, "sites": [["Ag", "4i", 0.1718, 0, 0.3813], ["Zn", "4i", 0.4815, 0, 0.3267], ["Bi", "4i", 0.2489, 0, 0.8315]], "relaxed_in": "r²SCAN+rVV10", "starting_structure": "a calculated one from the Alexandria database"}}, "ground_state": {"method": "r²SCAN+rVV10", "program": "dft", "energy_above_hull_meV_per_atom": 116, "magnetic_order": "none"}, "notes_on_the_results": {"notes": ["As the free layer relaxes it breaks or forms bonds (Ag–Ag goes from 3.99 to 2.87 Å), so it's no longer the crystal's layer. So the relaxed layer's figures are unreliable, and none is given as a value. Its structure is given as its runs left it.", "The layer changes its shape when it's freed, with atoms moving by up to 0.5 Å.", "The layer's bands overlap only slightly, and the method makes gaps too narrow, so the real layer may have one.", "The shortest contact between the crystal's layers is Bi–Bi, which may be partly a chemical bond, unlike those in the van der Waals crystals of our tests."]}, "run_times": {"this_property": ["r²SCAN+rVV10 single point, 9 runs (6 atoms): from 11 s (144 k-points, spin-polarised, cell with vacuum) to 35 s (1,296 k-points) on 16 vCPUs (AMD EPYC), summing to 3.5 min.", "r²SCAN+rVV10 single point, 2 runs (6 atoms, 144 k-points, cell with vacuum): 7 to 17 s each on 4 vCPUs (AMD EPYC).", "r²SCAN+rVV10 relaxation in a fixed cell, 7 runs (6 atoms, 144 k-points, cell with vacuum): from 11 s (4 steps) to 23 s (10 steps) on 16 vCPUs, summing to 1.8 min.", "r²SCAN+rVV10 single point with band energies, 2 runs (6 atoms, 144 k-points, cell with vacuum): 8 s (bands at 111 k-points) and 16 s (bands at 311 k-points) on 16 vCPUs (AMD EPYC).", "r²SCAN+rVV10 single point with band energies (6 atoms, 144 k-points, bands at 32 k-points, cell with vacuum): 9 s on 4 vCPUs (AMD EPYC).", "Together these used 93 vCPU-minutes."]}}